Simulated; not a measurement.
{"formula": "TaCoGa2", "space_group": "P4/mmm", "property": "optical response and colour of a metal", "method": {"name": "r²SCAN", "program": "dft", "known_error": "In our tests on 21 metals, its reflectance near 633 nm missed the measured one by 4 percentage points in the median, but by 19 to 28 in copper, TiN and AuAl₂, and in an earlier test by 38 in VN."}, "notes": ["The spectrum is that of independent particles, without local fields or spin–orbit coupling. The free electrons' damping isn't calculated, but taken as 0.1 eV. The transitions between bands are smeared by 0.1 eV, and their lifetimes, which would smooth peaks and dips, are left out.", "A reflectance is a flat surface's at normal incidence, and the colour is that of its mirror reflection in daylight. They and ε are means over polarisations. The film is free-standing and has that mean ε, and the sunlight is AM1.5G. The sphere is far smaller than the wavelength, and a value for a range is a mean over photon energy. The dip is the lowest clear local minimum from 390 to 750 nm, and its place is only rough.", "These are the figures of the magnetic order that is given, and can change much with that order. The plasma energy and colour can be far off if the moments are false.", "The lowest plasmon is taken as the first energy at which ε₁ rises through zero with an ε₂ under 2, or under 5 if that zero is sharp. The strongest peak of energy loss can lie far higher. Over 8 eV ε₁ often grazes zero, so the plasmon can be many eV wide, and another zero could have counted. Its energy hasn't been tested against measurement.", "The remaining notes are on the crystal's structure and ground state.", "r²SCAN puts the magnetic metals Cr, Fe and Co too low in energy beside many of their compounds, so one that has been made can seem unstable, most of all where that element is among its competing phases.", "r²SCAN can give a metal moments that are too large, or that the real one lacks, and can choose the wrong order."], "structure": {"cell": {"a": 2.882, "c": 6.699}, "sites": [["Ta", "1a", 0, 0, 0], ["Co", "1b", 0, 0, 0.5], ["Ga", "2h", 0.5, 0.5, 0.2927]], "relaxed_in": "r²SCAN", "starting_structure": "a calculated one from the Alexandria database"}, "values": {"unscreened_plasma_energy_of_free_electrons_eV": 4.5, "least_unscreened_plasma_energy_over_polarisations_eV": 2.62, "polarisation_of_plasmon_and_onset": "across c", "lowest_plasmon_eV": 19.13, "interband_onset_eV": null, "reflectance_percent": {"450 nm": 48, "550 nm": 51, "633 nm": 56, "650 nm": 57}, "permittivity_at_633_nm": {"ε1": -1.6, "ε2": 21}, "dip_in_reflectance": {"wavelength_nm": 400, "reflectance_percent": 42}, "interband_ε2": {"0.5 eV": 43, "0.75 eV": 47, "1 eV": 45, "1.25 eV": 31, "1.5 eV": 26, "2 eV": 20, "3 eV": 13, "5 eV": 10}, "plasmonic_quality_−ε1/ε2_at_633_nm": 0.08, "colour_CIELAB": {"L*": 77, "a*": 1, "b*": 4, "C*": 4}, "sunlight_absorbed_by_an_opaque_piece_percent": 42, "daylight_through_a_10_nm_film_percent": 24, "width_of_hyperbolic_range_eV": 0.0, "absorption_of_a_small_sphere_in_water_um2_per_um3": {"400 to 700 nm": 15, "700 to 1350 nm": 4.8}, "mean_interband_ε2_from_800_to_2500_nm": 39}, "ground_state": {"method": "r²SCAN", "program": "dft", "energy_above_hull_meV_per_atom": 109, "magnetic_order": "antiferromagnetic"}, "notes_on_the_results": {"notes": ["The free electrons' plasma energy is 4.50 eV (5.2 across c and 2.6 along c). The plasmon is given for light polarised across c, where the crystal conducts best. That polarisation's ε₁ first rises through zero at 1.39 eV, but with an ε₂ of 28 that is too damped to count as a plasmon. The lowest zero that is sharp, or has little loss, is the plasmon at 19.13 eV.", "Up to 8 eV, the mean ε₂ of the transitions between bands has local peaks of 49 at 0.8 eV and 12 at 5.8 eV. For light polarised across c, the ε₂ of the transitions between bands is already over 1 at 0.3 eV, the lowest energy that is looked at, so no onset is given. A clear window, in which it stays under 1 just above the plasmon, is looked for only where the plasmon lies under 5 eV.", "At 633 nm, by axis, ε is −2.5 + 23i across c and 0.26 + 18i along c. Depending on the polarisation, it reflects 58% across c and 52% along c, a contrast of 6 points.", "The absorption of a small sphere of it in water has no strong, clear peak between 0.5 and 5 eV, but rises to 42 μm² per μm³ by 5 eV. The sphere's plasmon needs ε₁ near −3.5 and a small ε₂.", "From 5.61 eV to 6.66 eV, ε₁ is negative for one polarisation and positive for another, and that is the widest of several such stretches. But to count as hyperbolic it has to be larger in size than ε₂ in both, and no such range is 0.05 eV wide. Within that stretch it comes nearest at 6.08 eV, where ε is −3.2 + 12i across c and 2.8 + 11i along c."]}, "run_times": {"this_property": ["r²SCAN single point with independent-particle optics (8 atoms, 1,944 k-points, 972-point k-mesh for the optics, 113 bands, k·p interpolation between the k-points, spin-polarised): 2.7 min on 16 vCPUs (Intel Xeon)."]}}